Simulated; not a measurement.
{"formula": "YPSe3S", "space_group": "P-1", "property": "lattice thermal conductivity", "of": {"temperature_K": 600}, "method": {"name": "the phonons' Boltzmann equation with three-phonon, four-phonon and isotope scattering, and wave-like tunnelling between branches, on forces from r²SCAN+rVV10", "program": "The DFT code, phono3py 4.13 and FourPhonon 1.3, with our own scripts for the force constants", "known_error": "In our test of r²SCAN+rVV10 near 300 K on 14 crystals of layers or chains, and none of molecules, it was typically a factor of 1.4 from the measured value, and mostly too high."}, "notes": ["Se and S are ordered here on sites with like surroundings, over which a real sample may mix them at random. The conductivity is the ordered model's. Scattering by disorder is left out, so the disordered alloy's may be several times lower, above all where it mixes unlike masses.", "The conductivity is a mean over directions, for the perfect lattice as it is at 0 K, whether or not that survives to this temperature.", "The force constants were fitted to the forces in 142 randomly displaced supercells, with Born charges found by perturbation theory with r²SCAN.", "Across weak bonds the value is the least sure: in three layered crystals, other random supercells moved it by 11 to 24%, and the ratio of the best direction to the worst by up to 37%.", "The strongest bonds set the cubic forces' share, which says little of a loosely held atom.", "The carriers' medians are weighted by the heat that each mode carries, and that of the free path needn't be the product of the other two. These medians follow whichever modes still carry the heat, so more scattering can raise them.", "The carriers' speed along a direction is only its part that way, and the figures that name no direction are of the mean.", "Branches are counted from the lowest at each wavevector.", "The phonons' mesh has 729 wavevectors, and a listed mode's share of the heat is that of all its equivalent wavevectors together. The modes nearest Γ also stand for the longer waves that the mesh misses, so their shares, and those of the lowest frequencies, depend on the mesh.", "Tunnelling between branches is in the conductivity, and is left out of the shares of the heat and of the medians.", "An element's sites are numbered in the order in which the structure lists them.", "Wavevectors q are in the reciprocal axes of the conventional cell.", "The remaining notes are on the crystal's structure and ground state.", "The gap in r²SCAN+rVV10 is typically 20 to 30% too narrow, by our tests."], "values": {"conductivity_W_per_m_K": 0.94, "conductivity_by_axis_W_per_m_K": {"a": 1.4, "b": 1.0, "c": 0.44}, "principal_conductivities_W_per_m_K": [0.43, 0.97, 1.4], "isotopically_pure_conductivity_W_per_m_K": 0.95, "conductivity_in_100_nm_grains_W_per_m_K": 0.79, "conductivity_by_axis_within_one_100_nm_grain_W_per_m_K": {"a": 1.1, "b": 0.86, "c": 0.34}, "frequency_below_which_heat_is_carried_in_100_nm_grains_cm-1": {"50%": 35, "90%": 117}, "percent_of_heat_by_the_lowest_three_branches_in_100_nm_grains": 74, "lattice_thermal_diffusivity_mm2_per_s": 0.6, "isochoric_heat_capacity_MJ_per_m3_K": 1.56, "heat_carriers": {"median_free_path_nm": 14, "median_speed_km_per_s": 1.7, "median_lifetime_ps": 6.8, "percent_of_heat_capacity_that_carries_half_the_heat": 1.0}, "heat_carriers_along_the_best_direction": {"median_speed_km_per_s": 1.5, "median_lifetime_ps": 6.2, "percent_of_heat_capacity_that_carries_half_the_heat": 0.77}, "heat_carriers_along_the_worst_direction": {"median_speed_km_per_s": 1.1, "median_lifetime_ps": 14, "percent_of_heat_capacity_that_carries_half_the_heat": 0.2}, "frequency_below_which_heat_is_carried_cm-1": {"50%": 31, "90%": 102}, "percent_of_heat_by_frequency_cm-1": {"0 to 20": 20, "20 to 40": 45, "40 to 60": 15, "60 to 80": 6, "80 to 100": 3, "100 to 120": 3, "120 to 140": 2, "140 to 160": 1, "over 160": 4}, "percent_of_heat_by_branch": {"1": 23, "2": 26, "3": 29, "4": 3, "5": 3, "6": 1, "7 to 36": 14}, "modes_that_carry_the_most_heat": [{"branch": 3, "at": "q = (1/9, 0, 0)", "equivalent_wavevectors": 2, "frequency_cm-1": 24, "speed_km_per_s": 4.2, "lifetime_ps": 22, "percent_of_heat": 3.3}, {"branch": 3, "at": "q = (1/9, 0, 1/9)", "equivalent_wavevectors": 2, "frequency_cm-1": 25, "speed_km_per_s": 3.4, "lifetime_ps": 24, "percent_of_heat": 2.1}, {"branch": 3, "at": "q = (0, 0, 1/9)", "equivalent_wavevectors": 2, "frequency_cm-1": 13, "speed_km_per_s": 2.5, "lifetime_ps": 38, "percent_of_heat": 1.9}, {"branch": 3, "at": "q = (0, 1/9, 0)", "equivalent_wavevectors": 2, "frequency_cm-1": 20, "speed_km_per_s": 3.5, "lifetime_ps": 18, "percent_of_heat": 1.9}, {"branch": 2, "at": "q = (0, 1/9, 0)", "equivalent_wavevectors": 2, "frequency_cm-1": 10, "speed_km_per_s": 2.2, "lifetime_ps": 35, "percent_of_heat": 1.4}, {"branch": 2, "at": "q = (0, 0, 1/9)", "equivalent_wavevectors": 2, "frequency_cm-1": 10, "speed_km_per_s": 1.9, "lifetime_ps": 46, "percent_of_heat": 1.4}, {"branch": 3, "at": "q = (1/9, 0, −1/9)", "equivalent_wavevectors": 2, "frequency_cm-1": 29, "speed_km_per_s": 3.9, "lifetime_ps": 12, "percent_of_heat": 1.3}, {"branch": 3, "at": "q = (1/9, −1/9, 0)", "equivalent_wavevectors": 2, "frequency_cm-1": 33, "speed_km_per_s": 3.8, "lifetime_ps": 11, "percent_of_heat": 1.1}], "heat_capacity_weighted_anharmonic_linewidth_percent_of_frequency": 3.6, "cubic_forces_at_classical_thermal_displacements_percent_of_harmonic": 24, "four_phonon_percent_of_heat_carrying_phonons_scattering": 13, "tunnelling_percent_of_conductivity": 13}, "structure": {"cell": {"a": 6.57, "b": 6.746, "c": 7.033, "alpha": 87.66, "beta": 87.79, "gamma": 84.62}, "sites": [["Y", "2i", 0.2059, 0.2075, 0.0619], ["P", "2i", 0.2987, 0.7579, 0.7956], ["Se", "2i", 0.104, 0.5129, 0.7518], ["Se", "2i", 0.3791, 0.7676, 0.1005], ["Se", "2i", 0.4315, 0.2573, 0.3902], ["S", "2i", 0.0945, 0.0055, 0.7461]], "relaxed_in": "r²SCAN+rVV10", "starting_structure": "a calculated one from the Open Quantum Materials Database"}, "ground_state": {"method": "r²SCAN+rVV10", "program": "dft", "energy_above_hull_meV_per_atom": 1, "magnetic_order": "none"}, "notes_on_the_results": {"notes": ["The direction of the lowest principal value lies 5° from the normal to a and b.", "The conductivity would be 16% higher without four-phonon scattering, and 1% lower in the relaxation-time approximation.", "Our own correction for the longest sound waves, which phono3py's mesh samples poorly, gives 11% of the conductivity.", "The grains' walls are taken to scatter every phonon. The conductivity in grains includes 0.13 W/(m K) of tunnelling, which was calculated again with the walls' scattering added to the modes' widths. The values by axis within one grain include tunnelling.", "Tunnelling isn't calculated again for the mean values without four-phonon scattering and with one isotope of each element, but is held at 0.13 W/(m K).", "By the fitted force constants, the lowest optical mode at Γ is 60 cm⁻¹, moving the atoms mostly along b, with 78% of its kinetic energy on Se (65% on Se3 and 13% on Se1) and 15% on Y; and the lowest mode of the waves that double the cell, at q = (0, 0, 1/2), is 19 cm⁻¹, moving the atoms mostly along b, with 53% of its kinetic energy on Se (25% on Se1 and 21% on Se2), 30% on Y and 10% on S. Under 40 cm⁻¹ the fit can be off by tens of cm⁻¹, and can hide a weak instability. A mode can be low because its atoms are heavy, so these shares needn't show which atom is held most loosely.", "A separate calculation of its harmonic spectrum, by frozen waves, found no imaginary mode at its own wavevectors."]}, "run_times": {"this_property": ["Drawing of randomly displaced supercells: 3 s on 4 vCPUs (AMD EPYC).", "r²SCAN+rVV10 single point, 146 runs: from 5 s (48 atoms, 4 k-points) to 24 s (60 atoms, 12 k-points) on 16 vCPUs (AMD EPYC), summing to 31 min.", "r²SCAN DFPT permittivity and Born charges with their ground state (12 atoms, 48 k-points, further k-points of its own for the field's response): 46 s on 16 vCPUs (AMD EPYC).", "phono3py and FourPhonon, phonon Boltzmann transport with three-phonon scattering and randomly sampled four-phonon processes, after a fit of force constants to given forces (12 atoms, 729 three-phonon q-points): 6.6 min on 16 vCPUs (AMD EPYC).", "Together these used 10 vCPU-hours."]}}